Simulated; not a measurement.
{"series": "Interstitial O, in a stack of amorphous Al₂O₃ between Pt(111) electrodes, by its depth", "what_changes": "its depth", "about": "These values are gathered from the members' own records, and the series may have further members that aren't given here. A pair of members is compared in the methods that have both. The methods disagree on it if two put it in opposite orders, each by more than any stated margin, and it's otherwise too close to tell if one is within that margin. Signs are counted likewise. A percentage is null where the mean size is within the margin. Agreement between methods doesn't show that they're right.", "quantities": [{"quantity": "the formation energy at the electrode's Fermi level, with atoms from their elements, in eV", "methods_and_checks": ["Plane-wave PAW DFT, with waves that fade out about a cutoff of 510 eV and end at 561, a shifted 2×2×1 k-mesh and 0.2 eV of Gaussian smearing, extrapolated to none. The meta-GGA r²SCAN relaxed all the atoms, and so did the screened hybrid HSE06 for a defect that was put over 3.5 Å into the oxide. The other values, with the meta-GGA LAK's and the GGA PBEsol's, are single points on r²SCAN's structures. Each functional's last run had a search for lower electronic states, and a free spin unless a note says otherwise. A hybrid gives the oxide the widest gap of these, and is the least suited to the metal. Against 10 measured barriers for electrons, in stacks with stoichiometric interfaces, HSE06 was 1.34 eV off on average (42% of their size), mostly too low. That failed our check, as it did no better between like cases than predicting no change. Against 8 measured barriers for electrons, in stacks with oxidised interfaces, HSE06 was 0.80 eV off on average (25% of their size), mostly too low. That failed our check, as it did no better between like cases than predicting no change. A defect's shift of the barrier had the measured sign in 9 of 9 cases in HSE06, as a median over sites, though 7 of those medians were under 0.1 eV. No formation energy or size of a shift was checked. The members also differ in their sites' own bonding. The cell is neutral, so any charge on the defect comes from the electrodes, whose Fermi level sets it. Every value is for this cell's 9.9 × 10¹³ defects per cm², with no correction to a lone defect. Inside the oxide that density favours smaller charges, lowers a positive defect's levels and raises a negative one's. No value has vibrations or temperature. In r²SCAN this glass's bands lie about 0.5 eV lower in its middle than near its faces, which a charged defect feels, and which the given edges average out. "], "members": [{"member": "3.9 Å inside the electrode from interface 1", "note": "In r²SCAN the bonding also changed over 5 Å from the defect (O213–Al217), which is particular to this model, and the bands' shifts include that dipole. The barrier's shift is this form's, and not the defect's in general. In r²SCAN another form is 0.05 eV higher, and at this cell's density shifts it by −0.07 eV instead of +0.11. With a free spin HSE06 makes a false magnet of this electrode (0.50 μB on its average atom), so its values here have no spin. With a free spin LAK makes a false magnet of this electrode (0.47 μB on its average atom), so its values here have no spin.", "HSE06": 0.85, "LAK": 0.89, "r²SCAN": 0.88, "PBEsol": 1.06}, {"member": "1.2 Å from the electrode's outer plane at interface 1", "note": "With a free spin HSE06 makes a false magnet of this electrode (0.50 μB on its average atom), so its values here have no spin. With a free spin LAK makes a false magnet of this electrode (0.47 μB on its average atom), so its values here have no spin.", "HSE06": -0.81, "LAK": -0.92, "r²SCAN": -0.99, "PBEsol": -0.97}, {"member": "1.5 Å from the electrode's outer plane at interface 2", "note": "In r²SCAN the bonding also changed over 5 Å from the defect (O88–Al205 and Al93–O186), which is particular to this model, and the bands' shifts include that dipole. With a free spin HSE06 makes a false magnet of this electrode (0.50 μB on its average atom), so its values here have no spin. With a free spin LAK makes a false magnet of this electrode (0.47 μB on its average atom), so its values here have no spin.", "HSE06": -1.16, "LAK": -1.21, "r²SCAN": -1.33, "PBEsol": -1.24}], "agreement": {"margin": 0.05, "all methods": {"on_each_member's_sign": {"agree": 3, "disagree": 0}, "on_each_pair's_order": {"agree": 3, "disagree": 0}}, "LAK against HSE06": {"on_each_member's_sign": {"agree": 3, "disagree": 0}, "on_each_pair's_order": {"agree": 3, "disagree": 0}, "mean_difference": -0.04, "mean_absolute_difference_as_percent_of_the_mean_size": 7.1, "mean_absolute_difference_in_changes_between_members_as_percent_of_their_mean_size": 7.5}, "r²SCAN against HSE06": {"on_each_member's_sign": {"agree": 3, "disagree": 0}, "on_each_pair's_order": {"agree": 3, "disagree": 0}, "mean_difference": -0.107, "mean_absolute_difference_as_percent_of_the_mean_size": 13.5, "mean_absolute_difference_in_changes_between_members_as_percent_of_their_mean_size": 10.4}, "PBEsol against HSE06": {"on_each_member's_sign": {"agree": 3, "disagree": 0}, "on_each_pair's_order": {"agree": 3, "disagree": 0}, "mean_difference": -0.01, "mean_absolute_difference_as_percent_of_the_mean_size": 16.0, "mean_absolute_difference_in_changes_between_members_as_percent_of_their_mean_size": 18.4}}}, {"quantity": "the shift of the electron barrier at the nearer interface, in eV", "methods_and_checks": ["Plane-wave PAW DFT, with waves that fade out about a cutoff of 510 eV and end at 561, a shifted 2×2×1 k-mesh and 0.2 eV of Gaussian smearing, extrapolated to none. The meta-GGA r²SCAN relaxed all the atoms, and so did the screened hybrid HSE06 for a defect that was put over 3.5 Å into the oxide. The other values, with the meta-GGA LAK's and the GGA PBEsol's, are single points on r²SCAN's structures. Each functional's last run had a search for lower electronic states, and a free spin unless a note says otherwise. A hybrid gives the oxide the widest gap of these, and is the least suited to the metal. Against 10 measured barriers for electrons, in stacks with stoichiometric interfaces, HSE06 was 1.34 eV off on average (42% of their size), mostly too low. That failed our check, as it did no better between like cases than predicting no change. Against 8 measured barriers for electrons, in stacks with oxidised interfaces, HSE06 was 0.80 eV off on average (25% of their size), mostly too low. That failed our check, as it did no better between like cases than predicting no change. A defect's shift of the barrier had the measured sign in 9 of 9 cases in HSE06, as a median over sites, though 7 of those medians were under 0.1 eV. No formation energy or size of a shift was checked. The members also differ in their sites' own bonding. The cell is neutral, so any charge on the defect comes from the electrodes, whose Fermi level sets it. Every value is for this cell's 9.9 × 10¹³ defects per cm², with no correction to a lone defect. Inside the oxide that density favours smaller charges, lowers a positive defect's levels and raises a negative one's. No value has vibrations or temperature. In r²SCAN this glass's bands lie about 0.5 eV lower in its middle than near its faces, which a charged defect feels, and which the given edges average out. "], "members": [{"member": "3.9 Å inside the electrode from interface 1", "note": "In r²SCAN the bonding also changed over 5 Å from the defect (O213–Al217), which is particular to this model, and the bands' shifts include that dipole. The barrier's shift is this form's, and not the defect's in general. In r²SCAN another form is 0.05 eV higher, and at this cell's density shifts it by −0.07 eV instead of +0.11. With a free spin HSE06 makes a false magnet of this electrode (0.50 μB on its average atom), so its values here have no spin. With a free spin LAK makes a false magnet of this electrode (0.47 μB on its average atom), so its values here have no spin.", "HSE06": 0.15, "LAK": 0.12, "r²SCAN": 0.11, "PBEsol": 0.09}, {"member": "1.2 Å from the electrode's outer plane at interface 1", "note": "With a free spin HSE06 makes a false magnet of this electrode (0.50 μB on its average atom), so its values here have no spin. With a free spin LAK makes a false magnet of this electrode (0.47 μB on its average atom), so its values here have no spin.", "HSE06": 0.11, "LAK": 0.09, "r²SCAN": 0.08, "PBEsol": 0.06}, {"member": "1.5 Å from the electrode's outer plane at interface 2", "note": "In r²SCAN the bonding also changed over 5 Å from the defect (O88–Al205 and Al93–O186), which is particular to this model, and the bands' shifts include that dipole. With a free spin HSE06 makes a false magnet of this electrode (0.50 μB on its average atom), so its values here have no spin. With a free spin LAK makes a false magnet of this electrode (0.47 μB on its average atom), so its values here have no spin.", "HSE06": 0.05, "LAK": 0.04, "r²SCAN": 0.04, "PBEsol": 0.02}], "agreement": {"margin": 0.02, "all methods": {"on_each_member's_sign": {"agree": 2, "disagree": 0, "too_close_to_tell": 1}, "on_each_pair's_order": {"agree": 3, "disagree": 0}}, "LAK against HSE06": {"on_each_member's_sign": {"agree": 3, "disagree": 0}, "on_each_pair's_order": {"agree": 3, "disagree": 0}, "mean_difference": -0.02, "mean_absolute_difference_as_percent_of_the_mean_size": 19.4, "mean_absolute_difference_in_changes_between_members_as_percent_of_their_mean_size": 20.0}, "r²SCAN against HSE06": {"on_each_member's_sign": {"agree": 3, "disagree": 0}, "on_each_pair's_order": {"agree": 3, "disagree": 0}, "mean_difference": -0.0267, "mean_absolute_difference_as_percent_of_the_mean_size": 25.8, "mean_absolute_difference_in_changes_between_members_as_percent_of_their_mean_size": 30.0}, "PBEsol against HSE06": {"on_each_member's_sign": {"agree": 2, "disagree": 0, "too_close_to_tell": 1}, "on_each_pair's_order": {"agree": 3, "disagree": 0}, "mean_difference": -0.0467, "mean_absolute_difference_as_percent_of_the_mean_size": 45.2, "mean_absolute_difference_in_changes_between_members_as_percent_of_their_mean_size": 30.0}}}]}